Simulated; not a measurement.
{"formula": "KH4F5", "space_group": "I4_1/a", "property": "lattice thermal conductivity", "of": {"temperature_K": 600}, "method": {"name": "the phonons' Boltzmann equation with three-phonon, four-phonon and isotope scattering, and wave-like tunnelling between branches, on forces from r²SCAN", "program": "The DFT code, phono3py 4.13 and FourPhonon 1.3, with our own scripts for the force constants", "known_error": "In our tests near 300 K, some in PBEsol, crystals that were too anharmonic for this method or had imaginary modes came out at 0.3 to 4 times the measured value."}, "notes": ["An element's sites are numbered in the order in which the structure lists them.", "Wavevectors q are in the reciprocal axes of the conventional cell.", "The remaining notes are on the crystal's structure and ground state.", "The gap of a halide in r²SCAN is typically 25 to 35% too narrow, by our tests."], "caution": "Some of these results are doubtful; see the notes after them.", "structure": {"origin_choice": 2, "cell": {"a": 6.215, "c": 12.791}, "sites": [["K", "4a", 0, 0.25, 0.125], ["H", "16f", 0.1218, 0.0961, 0.6885], ["F", "4b", 0, 0.25, 0.625], ["F", "16f", 0.2045, 0.4927, 0.2714]], "relaxed_in": "r²SCAN", "starting_structure": "a measured one from the Crystallography Open Database"}, "values": {"conductivity_W_per_m_K": null}, "ground_state": {"method": "r²SCAN", "program": "dft", "energy_above_hull_meV_per_atom": 0, "magnetic_order": "none"}, "notes_on_the_results": {"notes": ["The conductivity isn't settled, since in displacements as large as thermal motion's at 600 K the cubic forces are 49.1% of the harmonic ones, and we trust force constants of the lattice at rest only up to 30%. The fitted force constants give no imaginary phonon.", "Its phonons' widths are on average 85.9% of their frequencies, counting none as over 100%, where we trust this perturbation theory only up to 8%. Without four-phonon scattering, whose calculated rates are unsure once they are so high, the mean width would be 17.0%. The solution itself came to 2.42 W/(m K), as a mean over directions. That and the figures below may be far off, and count as no values. In our tests, crystals that were too anharmonic mostly came out at 0.4 to 0.9 times their measured conductivities, but CuI at 4 times. The force constants were fitted to the forces in 70 randomly displaced supercells, with Born charges found by perturbation theory with r²SCAN.", "By direction, the solution came to 2.59 W/(m K) in the plane of a and b, and 2.07 along c.", "The heat capacity is 2.61 MJ/(m³ K). In displacements as large as classical thermal motion's, the cubic forces are 49% of the harmonic ones. The strongest bonds set that figure, which says little of a loosely held atom. Over all the modes, most of which carry little heat, the phonons' widths are on average 85.9% of their frequencies, and would be 17.0% without four-phonon scattering. Four-phonon collisions make 66% of the scattering of those that carry the heat.", "Half of the heat is carried by phonons below 34 cm⁻¹, and nine tenths below 135, in a spectrum that reaches 3348 and whose widest gap runs from 1003 to 3029. Half is carried by free paths of over 0.41 nm, in modes that hold 0.68% of the heat capacity. Half is carried by phonons that are faster than 1.7 km/s, and half by those that live longer than 0.18 ps. These medians follow whichever modes still carry the heat, so more scattering can raise them.", "By frequency, in steps of 20 cm⁻¹ from zero, the shares of the heat are 26, 38, 11, 4, 3, 3, 5 and 4%, with 5% above 160. By branch, counted from the lowest at each wavevector, the first 6 carry 30, 27, 17, 1, 1 and 1%, and the other 54 together 22%.", "These are the 8 modes with the largest shares of the heat on this mesh of 294 wavevectors, each with its number of equivalent wavevectors, its frequency, speed and lifetime, and their joint share: branch 1 at q = (1/7, 0, 0), ×4, 13 cm⁻¹, 2.2 km/s, 0.80 ps, 4.8%; branch 2 at q = (1/7, 0, 0), ×4, 13 cm⁻¹, 1.7 km/s, 1.3 ps, 4.8%; branch 3 at q = (1/7, 0, 0), ×4, 23 cm⁻¹, 3.0 km/s, 0.43 ps, 4.8%; branch 1 at q = (1/7, 0, 1/3), ×8, 20 cm⁻¹, 1.7 km/s, 0.70 ps, 4.5%; branch 1 at q = (0, 0, 1/3), ×2, 18 cm⁻¹, 2.1 km/s, 1.2 ps, 4.0%; branch 2 at q = (0, 0, 1/3), ×2, 18 cm⁻¹, 2.1 km/s, 1.2 ps, 4.0%; branch 3 at q = (1/7, 0, 1/3), ×8, 37 cm⁻¹, 2.9 km/s, 0.18 ps, 3.5%; branch 2 at q = (1/7, 0, 1/3), ×8, 23 cm⁻¹, 2.1 km/s, 0.32 ps, 3.4%. The modes nearest Γ also stand for the longer waves that the mesh misses, so their shares, and those of the lowest frequencies, depend on the mesh. The four-phonon rates are sampled at random, so the lifetime and share of a mode that is scattered mostly that way can be far off.", "It would be 4% higher without four-phonon scattering, the same with one isotope of each element, and the same by relaxation times. Tunnelling between modes gives 99% of it, or 2.4 W/(m K), which is left out of the shares of the heat above. In grains of 100 nm, whose walls scatter every phonon, it is 2.42 W/(m K), or 100% as much. That includes 2.4 W/(m K) of tunnelling, which was calculated again with the walls' scattering added to the modes' widths. Of the heat in those grains, tunnelling aside, half is carried below 34 cm⁻¹ and nine tenths below 135, and the lowest three branches carry 74%. With tunnelling, the conductivity within such a grain is 2.59 W/(m K) along a, 2.59 along b and 2.07 along c. Tunnelling isn't calculated again for the mean values without four-phonon scattering and with one isotope of each element, but is held at 2.4 W/(m K).", "By the fitted force constants, the lowest optical mode at Γ is 67 cm⁻¹, with 76% of its kinetic energy on F (76% on F2) and 22% on K; and the lowest mode of the waves that double the cell, at q = (1/2, 0, 1/2), is 40 cm⁻¹, with 59% of its kinetic energy on F (54% on F2) and 39% on K. Under 40 cm⁻¹ the fit can be off by tens of cm⁻¹, and can hide a weak instability. A mode can be low because its atoms are heavy, so these shares needn't show which atom is held most loosely.", "At 600 K its phonons are strongly damped. Heat then also shifts their frequencies, which is left out, and can change the value by a third or more. The widths and the four-phonon share may be too high, and the conductivity too low, since the crystal has stiff bonds, with phonons up to 3348 cm⁻¹, and where such bonds swing, as in a molecular ion, this method can overstate four-phonon scattering. Hydrogen's zero-point motion is large, and its effect on the force constants is left out. In our test, r²SCAN gave LiH 1.5 times its measured conductivity, and NaH 3 times a pressed pellet's.", "A separate calculation of its harmonic spectrum, by frozen waves, found no imaginary mode at its own wavevectors.", "The remaining notes are on the crystal's structure and ground state.", "Its volume ends 8% smaller than in the measured structure from which it began, which is beyond the usual error."]}, "run_times": {"this_property": ["Drawing of randomly displaced supercells: 2 s on 4 vCPUs (AMD EPYC).", "r²SCAN single point, 46 runs: from 4 s (80 atoms, 4 k-points) to 13 s (100 atoms, 9 k-points) on 16 vCPUs, summing to 5.7 min.", "r²SCAN single point, 28 runs: from 9 s (60 atoms, 2 k-points) to 14 s (60 atoms, 4 k-points) on 4 vCPUs (AMD EPYC), summing to 5.0 min.", "r²SCAN DFPT permittivity and Born charges with their ground state (20 atoms, 36 k-points, further k-points of its own for the field's response): 9 s on 16 vCPUs (AMD EPYC).", "phono3py and FourPhonon, phonon Boltzmann transport with three-phonon scattering and randomly sampled four-phonon processes, after a fit of force constants to given forces (20 atoms, 294 three-phonon q-points): 3.7 min on 16 vCPUs (Intel Xeon).", "Together these used 2.9 vCPU-hours."]}}